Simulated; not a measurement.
{"formula": "Cr2XeF10", "space_group": "P-1", "property": "magnetic ground state among collinear orders", "method": {"name": "r²SCAN+U+rVV10 (U = 1 eV on Cr)", "program": "dft", "known_error": "On oxides and halides with a U in our tests, it told rightly whether a magnet has a net moment or is an antiferromagnet in 158 of 184, missed measured ordered moments by 0.3 μB on average, and gave an order to 10 of 11 that really have none. Its competing phases and elements may have used any of our builds. Put on one zero, their energies agreed within 0.13 meV per atom in nine of ten, but about one magnetic run in fifty ended in another state."}, "notes": ["The moments are spins alone, and a site's is that within a sphere whose radius is about 0.4 of its atom's shortest bond.", "A label such as Cr1 counts that element's sites, in the structure's order.", "The values with spin–orbit coupling rest on a further run, with no atom moved and the spins started along c. All the others leave it out.", "In our tests on five chlorides and bromides, the gap in r²SCAN with a U was up to 1.5 eV too narrow. We have tested no fluoride, whose gap may be several eV too narrow."], "caution": "Some of these results are doubtful; see the notes after them.", "structure": {"cell": {"a": 8.357, "b": 9.118, "c": 10.274, "alpha": 77.2, "beta": 81.1, "gamma": 87.84}, "sites": [["Cr", "2i", 0.0856, 0.3406, 0.2085], ["Cr", "2i", 0.1039, 0.7443, 0.0608], ["Cr", "2i", 0.2143, 0.2522, 0.5241], ["Cr", "2i", 0.2899, 0.0802, 0.8749], ["Xe", "2i", 0.2999, 0.8784, 0.4301], ["Xe", "2i", 0.4223, 0.4843, 0.7745], ["F", "2i", 0.0554, 0.6496, 0.926], ["F", "2i", 0.0611, 0.5635, 0.1845], ["F", "2i", 0.0674, 0.1275, 0.5109], ["F", "2i", 0.0895, 0.654, 0.6744], ["F", "2i", 0.0946, 0.3886, 0.5781], ["F", "2i", 0.1066, 0.1494, 0.2291], ["F", "2i", 0.1036, 0.8394, 0.1871], ["F", "2i", 0.1306, 0.2233, 0.9204], ["F", "2i", 0.1291, 0.9287, 0.9263], ["F", "2i", 0.2213, 0.3493, 0.3395], ["F", "2i", 0.2154, 0.1389, 0.7056], ["F", "2i", 0.2541, 0.3927, 0.0827], ["F", "2i", 0.262, 0.6787, 0.4023], ["F", "2i", 0.3068, 0.7059, 0.0277], ["F", "2i", 0.3375, 0.0457, 0.0348], ["F", "2i", 0.3617, 0.0925, 0.4596], ["F", "2i", 0.405, 0.3306, 0.5222], ["F", "2i", 0.4259, 0.9627, 0.806], ["F", "2i", 0.4098, 0.7003, 0.7382], ["F", "2i", 0.4452, 0.2394, 0.8161]], "relaxed_in": "r²SCAN+U+rVV10 (U = 1 eV on Cr)", "starting_structure": "a measured one from the Crystallography Open Database"}, "values": {"magnetic_order": "ferrimagnetic", "kind_of_order_is_decided_in_this_method": false, "net_moment_μB_per_formula_unit": 2.0, "magnetisation_T": 0.12, "site_moments_μB": {"Cr1": -1.55, "Cr2": 1.56, "Cr3": 1.54, "Cr4": 1.57, "F2": 0.03, "F9": 0.03}, "with_spin_orbit": {"sizes_of_spin_moments_μB": {"Cr": 1.56}, "net_spin_moment_μB_per_formula_unit": 2.0}, "without_it_on_the_same_k_points": {"sizes_of_spin_moments_μB": {"Cr": 1.56}, "net_spin_moment_μB_per_formula_unit": 2.0}, "list_of_orders": [{"order": "spins opposed in all of the Cr1–Cr3 pairs at 3.49 Å, none of the Cr2–Cr4 pairs at 3.51 Å, none of the Cr1–Cr2 pairs at 3.63 Å, none of the Cr2–Cr4 pairs at 3.64 Å, all of the Cr1–Cr2 pairs at 3.66 Å and none of the Cr4–Cr4 pairs at 4.67 Å", "energy_meV_per_magnetic_atom": -1.8}, {"order": "spins opposed in all of the Cr1–Cr3 pairs at 3.49 Å, none of the Cr2–Cr4 pairs at 3.51 Å, none of the Cr1–Cr2 pairs at 3.63 Å, none of the Cr2–Cr4 pairs at 3.64 Å, all of the Cr1–Cr2 pairs at 3.66 Å and all of the Cr4–Cr4 pairs at 4.67 Å", "energy_meV_per_magnetic_atom": -1.7}, {"order": "spins opposed in all of the Cr1–Cr3 pairs at 3.49 Å, none of the Cr2–Cr4 pairs at 3.51 Å, none of the Cr1–Cr2 pairs at 3.63 Å, all of the Cr2–Cr4 pairs at 3.64 Å, all of the Cr1–Cr2 pairs at 3.66 Å and none of the Cr4–Cr4 pairs at 4.67 Å", "energy_meV_per_magnetic_atom": -1.5}, {"order": "the ground state's order (spins opposed in all of the Cr1–Cr3 pairs at 3.49 Å, none of the Cr2–Cr4 pairs at 3.51 Å, all of the Cr1–Cr2 pairs at 3.63 Å, none of the Cr2–Cr4 pairs at 3.64 Å, all of the Cr1–Cr2 pairs at 3.66 Å and none of the Cr4–Cr4 pairs at 4.67 Å)", "energy_meV_per_magnetic_atom": -1.1}, {"order": "spins opposed in all of the Cr1–Cr3 pairs at 3.49 Å, none of the Cr2–Cr4 pairs at 3.51 Å, all of the Cr1–Cr2 pairs at 3.63 Å, all of the Cr2–Cr4 pairs at 3.64 Å, all of the Cr1–Cr2 pairs at 3.66 Å and all of the Cr4–Cr4 pairs at 4.67 Å", "energy_meV_per_magnetic_atom": -0.4}, {"order": "parallel spins", "energy_meV_per_magnetic_atom": 0}]}, "ground_state": {"method": "r²SCAN+U+rVV10", "program": "dft", "energy_above_hull_meV_per_atom": 3}, "notes_on_the_results": {"notes": ["By their coarse meshes of k-points, the list's energies can be several meV off.", "The magnetic order is undecided, since the lowest states are too close to rank with confidence. One of them has opposed spins and no net moment, and the values are for another. Spins are opposed in all of the Cr1–Cr3 pairs at 3.49 Å and in none of the Cr2–Cr4 pairs at 3.51 Å. The pairs that F bridges at over 140° are Cr–F–Cr at 3.63 Å (140 to 143°), half opposed; Cr–F–Cr at 3.66 Å (143°), all opposed; and Cr–F–Cr at 3.74 Å (156°), all parallel.", "No state is clearly lower than this one, of those found from 51 collinear starts. The list's distances and energies, per Cr, are from rougher runs with fewer k-points, on the structure relaxed from parallel spins. With the two compared states relaxed and with the full k-points, this state lies 1.3 meV per Cr below parallel spins. In the rougher runs, an opposed order at −1.1 meV per Cr has a gap in r²SCAN+U+rVV10 that is 0.13 eV wider than parallel spins'. The list leaves out further states, from −1.5 up.", "The electrons with a U may settle in several states, and this is the lowest that a search found in this cell."]}}